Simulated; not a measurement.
{"material": "A stack of MoSe₂, WSe₂ and MoSe₂, from the bottom, stacked as AbA CaC AbA", "series": ["A stack of MoSe₂, WSe₂ and MoSe₂, from the bottom: the stacking changes"], "method": "Plane-wave PAW DFT in VASP, with static nuclei and a dipole correction, for a free-standing stack. It's relaxed in r²SCAN+rVV10 at 380 eV and 12×12 k-points, and again in each of rev-vdW-DF2, optB86b-vdW and LDA, on that method's own lattice. The layers are strained to one lattice, at which their tensions cancel, so there is no moiré. HSE06-D3(BJ) gives single points on the r²SCAN+rVV10 structures, at 350 eV and 9×9 k-points. Levels are generalised Kohn–Sham ones, on the mesh and the lines of symmetry, or for HSE06 on its mesh and at the main method's edges and valleys. Spin–orbit coupling is left out unless it's named, and starts with spin were tried in r²SCAN+rVV10. Each layer's type of structure is assumed, and it may never have been made in that form. The stacking is chosen, and keeps its threefold symmetry. It needn't be the lowest. The FFT grids are set by hand, so that compared runs share them, and VASP warns wherever one is under its accurate size.", "definitions": "A stacking's letters are its planes' sites from the bottom, with capitals for the anions and a space between layers. Two layers are parallel if the sites run the same way from the first plane of each to its second. The binding energy is against the layers alone on the same lattice, per area of one interface, and a spacing is between the facing planes of atoms. The potential's step is the electrostatic potential in the vacuum above less that below, and so is positive where the dipole points up. An electron's vacuum level is that much higher below than above. The polarisation is the dipole per area, which is ε₀ times the step. The moved electrons are those that cross the middle of a gap as the layers are put together.", "known_errors": ["Against measurements, r²SCAN+rVV10's mean absolute error, as a share of their mean, is 16% for the steps of BN's and four dichalcogenides' parallel stacks of 2 to 6 layers (chiefly Wang et al., arXiv:2108.07659, and Cao et al., arXiv:2407.20303; 14 values, mostly too low; 18% in changes between like cases, with 13 of 16 the right way; mark met); 0.3% for hexagonal layers' lattice constants, against their bulk crystals' (11 values, mostly too high; 2.2% in changes between like cases, with 53 of 53 the right way; mark met); 1.6% for the distances between layers' middles, against their bulk crystals' (13 values, mostly too high; 3.4% in changes between like cases, with 67 of 67 the right way; mark met). The marks are our own, and were set beforehand.", "r²SCAN+rVV10's steps are 10% off measured ones in bilayers and 20% in thicker stacks, for BN and dichalcogenides. It puts MoS₂'s above those of WS₂, MoSe₂ and WSe₂, where the one study of all four puts it lowest.", "The LDA has no long-range dispersion. Its binding energies in an early sample of bilayers differ from r²SCAN+rVV10's by 34% (144 cases, mostly below, and 50% at worst).", "Band edges and gaps weren't checked against measurements. These methods' gaps, HSE06's included, are usually under a free layer's quasiparticle gap."], "layers": [{"layer": "MoSe₂", "structure": "trigonal prismatic (H)", "r²SCAN+rVV10": {"own_lattice_constant_A": 3.302, "strain_percent": 0.01, "size_of_its_own_step_V": 0.0}}, {"layer": "WSe₂", "structure": "trigonal prismatic (H)", "r²SCAN+rVV10": {"own_lattice_constant_A": 3.303, "strain_percent": -0.02, "size_of_its_own_step_V": 0.0}}], "each_layer_against_the_one_below": ["parallel", "parallel"], "lattice_constant_A": {"r²SCAN+rVV10": 3.303, "rev-vdW-DF2": 3.296, "optB86b-vdW": 3.293, "LDA": 3.247}, "binding_energy_meV_per_A2": {"r²SCAN+rVV10": 21.58, "LDA": 12.73}, "spacings_from_the_bottom_A": {"r²SCAN+rVV10": [3.263, 3.263], "rev-vdW-DF2": [3.168, 3.168], "optB86b-vdW": [3.18, 3.18], "LDA": [3.059, 3.059]}, "potential's_step_mV": {"r²SCAN+rVV10": 0.0, "rev-vdW-DF2": 0.0, "optB86b-vdW": 0.0, "LDA": 0.0, "HSE06-D3(BJ)": 0.0}, "methods_agree_on_its_sign": "too small to tell", "polarisation_pC_per_m": {"r²SCAN+rVV10": 0.0, "rev-vdW-DF2": 0.0, "optB86b-vdW": 0.0, "LDA": 0.0, "HSE06-D3(BJ)": 0.0}, "electrons_moved_up_across_each_gap_1e12_per_cm2": {"r²SCAN+rVV10": [-2.61, 2.61]}, "gap_eV": {"r²SCAN+rVV10": 1.218, "rev-vdW-DF2": 1.066, "rev-vdW-DF2 with spin–orbit coupling": 0.975, "optB86b-vdW": 1.089, "LDA": 0.999, "HSE06": 1.589}, "valence_and_conduction_edges_against_the_vacuum_above_eV": {"r²SCAN+rVV10": [-5.226, -4.007], "rev-vdW-DF2": [-5.236, -4.17], "rev-vdW-DF2 with spin–orbit coupling": [-5.195, -4.22], "optB86b-vdW": [-5.199, -4.11], "LDA": [-5.217, -4.218], "HSE06": [-5.405, -3.816]}, "their_places": {"r²SCAN+rVV10": ["Γ, with 19%, 63% and 19% on the layers from the bottom", "K, with 50%, 0% and 50% on the layers from the bottom"], "rev-vdW-DF2 with spin–orbit coupling": ["Γ, with 18%, 64% and 18% on the layers from the bottom", "0.56 of the way from Γ to K, with 28%, 44% and 28% on the layers from the bottom"], "HSE06": ["Γ, with 18%, 64% and 18% on the layers from the bottom", "K, with 50%, 0% and 50% on the layers from the bottom"]}, "r²SCAN+rVV10_structure": {"cell_A": [[2.8601, -1.6513, 0.0], [2.8601, 1.6513, 0.0], [0.0, 0.0, 31.0]], "fractional_positions": {"Se": "0.0000 0.0000 0.2338; 0.0000 0.0000 0.3409; 0.6667 0.6667 0.4462; 0.6667 0.6667 0.5538; 0.0000 0.0000 0.6591; 0.0000 0.0000 0.7662", "Mo": "0.3333 0.3333 0.2874; 0.3333 0.3333 0.7126", "W": "0.0000 0.0000 0.5000"}}, "run_times": ["r²SCAN+rVV10 relaxation in VASP, 8 runs (3 atoms): 31 to 112 s each on 8 vCPUs (AMD EPYC).", "r²SCAN+rVV10 relaxation in VASP, 5 runs (3 to 9 atoms): 89 to 325 s each on 16 vCPUs (AMD EPYC, Intel Xeon).", "r²SCAN+rVV10 single point and bands in VASP (9 atoms): 299 s on 16 vCPUs (AMD EPYC).", "rev-vdW-DF2 relaxation in VASP, 11 runs (3 to 9 atoms): 29 to 502 s each on 8 vCPUs (AMD EPYC).", "rev-vdW-DF2 single point and bands in VASP (9 atoms): 188 s on 16 vCPUs (AMD EPYC).", "rev-vdW-DF2 single point and bands with spin–orbit coupling in VASP (9 atoms): 674 s on 32 vCPUs (Intel Xeon).", "optB86b-vdW relaxation in VASP, 11 runs (3 to 9 atoms): 61 to 299 s each on 8 vCPUs (AMD EPYC, Intel Xeon).", "optB86b-vdW single point and bands in VASP (9 atoms): 135 s on 16 vCPUs (AMD EPYC).", "LDA relaxation in VASP, 11 runs (3 to 9 atoms): 29 to 365 s each on 8 vCPUs (AMD EPYC).", "LDA single point and bands in VASP (9 atoms): 89 s on 16 vCPUs (AMD EPYC).", "r²SCAN+rVV10 single points with spin in VASP (9 atoms): 742 s on 16 vCPUs (AMD EPYC).", "r²SCAN+rVV10 single points of the layers, together and alone, in VASP (9 atoms): 293 s on 16 vCPUs (AMD EPYC).", "HSE06-D3(BJ) single point in VASP (9 atoms): 1,821 s on 32 vCPUs (AMD EPYC)."]}